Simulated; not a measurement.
{"formula": "LaTi(PO4)2", "space_group": "C2", "property": "relaxed structure and formation energy", "method": {"name": "r²SCAN+U (U = 1.4 eV on Ti)", "program": "dft", "known_error": "On oxides and halides with a U in our tests, it missed measured formation enthalpies by 0.03 eV per atom and volumes by 1% on average. Its competing phases and elements may have used any of our builds. Put on one zero, their energies agreed within 0.13 meV per atom in nine of ten, but about one magnetic run in fifty ended in another state."}, "notes": ["A learned potential took the relaxation's first steps, and DFT finished it. No distortion of lower symmetry was looked for, except any that an order of spins or orbitals brings, so the crystal may be unstable against one.", "The hull is built from a list of measured and predicted phases of these elements, in the same method. Most of those were relaxed by a learned potential and then loosely by DFT, which in a few left the potential's cell as it was.", "The energies of the metals with a U, and of O₂, F₂ and Cl₂, each have a shift that is fitted to measured formation enthalpies.", "A label such as O1 counts that element's sites, in the structure's order.", "Our list of phases has no other structure of this formula, so none was compared.", "Its gap is called direct or indirect in the zone of the magnetic cell, which is twice as large as the crystal's primitive cell and folds its bands.", "In our tests on six oxides and oxyhalides of Ti or V with one d electron, the gap in r²SCAN with a U was 0.1 to 0.7 eV too narrow in three, but about 0.8 too wide in the three whose measured gaps are only 0.1 to 0.2 eV.", "r²SCAN+U can choose the wrong magnetic order, or give one to a crystal that really has none.", "A U can give moments to a compound with one d electron that really has none, as it does the metal SrVO₃, and VO₂, whose ions really pair."], "caution": "Some of these results are doubtful; see the notes after them.", "values": {"formation_energy_eV_per_atom": -3.114, "energy_above_hull_meV_per_atom": 25, "band_gap_eV": 2.26, "gap_is_direct": false, "least_direct_gap_eV": 2.28, "density_g_per_cm3": 4.04, "volume_Å3_per_atom": 12.9, "magnetic_order": "antiferromagnetic", "kind_of_order_is_decided_in_this_method": true, "net_moment_μB_per_formula_unit": 0.0, "dimensions_of_bonding": 3, "is_polar": true, "nearest_neighbours_Å": {"P–O": 1.52, "Ti–O": 1.93, "La–O": 2.48}, "neighbours": {"La": "8 O at 2.48 to 2.75 Å [2 more O at 3.54 Å]", "Ti": "6 O (2 at 1.93, 2 at 2.10 and 2 at 2.15 Å) [TiO₆ octahedron, uneven bonds, angles 81 to 106°]", "P": "4 O (1 at 1.52, 2 at 1.54 and 1 at 1.55 Å)", "O1 and O2": "1 P at 1.54 to 1.55 Å, 1 Ti at 2.10 to 2.15 Å (P–O–Ti 129°) and 1 La at 2.48 to 2.53 Å", "O3": "1 P at 1.54 Å and 2 La at 2.55 and 2.75 Å", "O4": "1 P at 1.52 Å and 1 Ti at 1.93 Å (P–O–Ti 144°)"}, "shortest_distances_of_other_pairs_Å": {"La–Ti": 3.69}, "lowest_mixture_of_other_formulas": [{"formula": "LaPO4", "space_group": "P2_1/c", "share_of_atoms": 0.5, "formation_energy_eV_per_atom": -3.397, "structure_is_from": "the Materials Project"}, {"formula": "TiPO4", "space_group": "Cmcm", "share_of_atoms": 0.5, "formation_energy_eV_per_atom": -2.883, "structure_is_from": "the Materials Project"}], "energy_above_that_mixture_meV_per_atom": 25}, "structure": {"cell": {"a": 8.006, "b": 5.265, "c": 7.361, "beta": 93.81}, "sites": [["La", "2a", 0, 0, 0], ["Ti", "2b", 0, 0.9575, 0.5], ["P", "4c", 0.1325, 0.4532, 0.2735], ["O", "4c", 0.0076, 0.2316, 0.2935], ["O", "4c", 0.0427, 0.7129, 0.2741], ["O", "4c", 0.2026, 0.4109, 0.0858], ["O", "4c", 0.2371, 0.9418, 0.5677]], "relaxed_in": "r²SCAN+U (U = 1.4 eV on Ti)", "before_relaxation": {"source": "a calculated one from the Alexandria database", "space_group": "C2", "cell": {"a": 8.145, "b": 5.322, "c": 7.345, "beta": 93.35}, "sites": [["La", "2a", 0, 0, 0], ["Ti", "2b", 0, 0.9552, 0.5], ["P", "4c", 0.137, 0.4522, 0.2722], ["O", "4c", 0.0147, 0.2292, 0.2946], ["O", "4c", 0.0464, 0.7102, 0.2734], ["O", "4c", 0.2068, 0.4093, 0.0827], ["O", "4c", 0.2324, 0.944, 0.5692]]}}, "notes_on_the_results": {"notes": ["The lowest orders that were compared lie within 1 meV per magnetic atom of each other, so in this method the crystal would order only below about 10 K, if at all, unless other pairs of spins couple more strongly.", "Through its 8 O, La shares edges with 2 Ti and 2 P, and corners with 4 La and 4 P. Through its 6 O, Ti shares edges with 2 La, and corners with 6 P. Through its 4 O, P shares an edge with 1 La, and corners with 2 La and 3 Ti.", "The formation energy is relative to double hcp La, Ti's fitted energy, black P (measured enthalpies usually start from red P or else from white P, which lies higher) and O₂'s fitted energy.", "Occupations of the d shells' natural orbitals, out of 1 for each spin, with U = 1.4 eV on Ti: Ti, majority 0.98, 0.23, 0.16, 0.11, 0.10 and minority 0.21, 0.16, 0.10, 0.09, 0.05.", "The electrons with a U may settle in several states, and this is the lowest that a search found in this cell."]}, "run_times": {"relaxation_and_ground_state": ["The learned potential PET-MAD, first guess at the structure, which DFT may not use (12 atoms): 37 s on 4 vCPUs (AMD EPYC).", "r²SCAN+U single point, 13 runs: from 8 s (12 atoms, 48 k-points, light settings) to 22 s (24 atoms, 25 k-points, spin-polarised, light settings) on 4 vCPUs (AMD EPYC), summing to 3.8 min.", "r²SCAN+U single point, 4 runs (spin-polarised): from 12 s (24 atoms, 24 k-points, light settings) to 42 s (24 atoms, 128 k-points) on 16 vCPUs (AMD EPYC), summing to 84 s.", "r²SCAN+U search for the lowest filling of the orbitals, 2 runs (spin-polarised, light settings): 20 s (24 atoms, 12 k-points) and 21 s (12 atoms, 18 k-points) on 4 vCPUs (AMD EPYC).", "r²SCAN+U relaxation (12 atoms, 64 k-points, spin-polarised, 7 steps): 19 s on 16 vCPUs (AMD EPYC).", "r²SCAN+U single point with band energies, 2 runs (24 atoms, 128 k-points, spin-polarised): 56 s (bands at 67 k-points) and 84 s (bands at 133 k-points) on 16 vCPUs (AMD EPYC).", "Together these used 85 vCPU-minutes."]}}